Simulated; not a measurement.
{"formula": "Ni8Ir2Ge", "space_group": "C2/m", "property": "plasma frequency and Fermi velocity", "method": {"name": "r²SCAN", "program": "The DFT code and BoltzTraP2 26.3.1", "known_error": "In our tests on 28 metals, its plasma frequencies missed the measured ones by 13% in the median and were mostly too high, most of all in the magnets Fe and FeSn, at 1.7 and 2.6 times the measured."}, "notes": ["BoltzTraP2 interpolated the bands from 3724 irreducible k-points. The sums over the Fermi surface are at 300 K, without spin–orbit coupling. The plasma frequency is Drude's, unscreened. All electrons are taken to have one mean free path λ, which isn't calculated. Correlations that make electrons heavier are left out.", "These are the figures of the magnetic order that is given, and can change much with that order.", "The remaining notes are on the crystal's structure and ground state.", "r²SCAN can give a metal moments that are too large, or that the real one lacks, and can choose the wrong order."], "values": {"plasma_frequency_eV": 2.88, "rms_fermi_velocity_1e5_m_per_s": 1.84, "resistivity_times_mean_free_path_1e-16_ohm_m2": 13.5, "lowest_plasma_frequency_eV": 2.57, "highest_plasma_frequency_eV": 3.2, "resistivity_times_mean_free_path_along_best_axis_1e-16_ohm_m2": 11.0, "resistivity_times_mean_free_path_along_worst_axis_1e-16_ohm_m2": 16.2, "spin_polarisation_of_current_percent": 33}, "structure": {"cell": {"a": 12.872, "b": 3.584, "c": 5.687, "beta": 105.86}, "sites": [["Ni", "4i", 0.0877, 0, 0.4497], ["Ni", "4i", 0.1808, 0, 0.9145], ["Ni", "4i", 0.3672, 0, 0.8221], ["Ni", "4i", 0.4548, 0, 0.2744], ["Ir", "4i", 0.2763, 0, 0.3603], ["Ge", "2a", 0, 0, 0]], "relaxed_in": "r²SCAN", "starting_structure": "a calculated one from the Alexandria database"}, "ground_state": {"method": "r²SCAN", "program": "dft", "energy_above_hull_meV_per_atom": 40, "magnetic_order": "ferromagnetic"}, "notes_on_the_results": {"notes": ["The plasma frequency is 3.20 eV along b, 2.83 at 14° from [101] and 2.57 at 24° from c, with a root mean square of 2.88.", "The resistivity times λ is 11.0 × 10⁻¹⁶ Ω m² along b, 14.4 at 31° from the normal to the ab plane and 16.2 at 10° from [10−1], with a harmonic mean of 13.5.", "The mean plasma frequency is 2.34 eV for the majority spin and 1.67 eV for the minority spin, which add in squares. In these sums the two spins have 0.26 and 0.82 states per eV and atom, with root-mean-square velocities of 3.07 and 1.22 × 10⁵ m/s. With one relaxation time, the current's spin polarisation is 33%, in favour of the majority spin."]}, "run_times": {"this_property": ["r²SCAN single point with band energies, 19 runs (11 atoms, 864 k-points, spin-polarised): from 31 s (bands at 372 k-points) to 57 s (bands at 320 k-points) on 16 vCPUs (AMD EPYC), summing to 14 min.", "BoltzTraP2, band interpolation and Boltzmann transport, 3 runs (11 atoms): from 8 s (17 bands, 168 irreducible k-points) to 14 s (20 bands, 1,217 irreducible k-points) on 4 vCPUs (AMD EPYC), summing to 31 s.", "BoltzTraP2, band interpolation and Boltzmann transport (11 atoms, 20 bands, 3,724 irreducible k-points): 40 s on 32 vCPUs (AMD EPYC).", "Together these used 4.1 vCPU-hours."]}}